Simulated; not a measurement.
{"formula": "Bi3AsSe2", "space_group": "C2/c", "property": "electric field gradients and quadrupole couplings", "method": {"name": "r²SCAN+rVV10", "program": "dft", "known_error": "In our tests on 74 crystals, 83 quadrupole couplings of various elements lay typically 10% from the measured ones, and within 25% four times in five, though small ones can be far off."}, "notes": ["The gradients are for atoms at rest. Vzz is the tensor's principal value of largest size. A coupling is the size of eQVzz/h, for the isotope's tabulated quadrupole moment Q (Stone, IAEA, INDC(NDS)-0833, 2021, and for Bi arXiv:2503.19488). A site's number counts its element's sites in the structure's order. The gradients are calculated with harder PAW data than usual, which can change the gradients at elements other than Bi by about a tenth.", "Spin–orbit coupling is left out, which can move the gradients at and beside Bi. In our tests it moved some heavy elements' by next to nothing, and Bi's in Bi₂Se₃ by over half."], "caution": "Some of these results are doubtful; see the notes after them.", "values": {"sites": {"Bi1": {"Vzz_1e21_V_per_m2": -33.4, "asymmetry": 0.38, "Vzz_axis": "at 84° to its shortest bond (to Se)", "isotope": "209Bi", "quadrupole_coupling_size_MHz": 340, "highest_NQR_line_MHz": 56.1}, "Bi2": {"Vzz_1e21_V_per_m2": 26.1, "asymmetry": 0.69, "Vzz_axis": "at 71° to its shortest bond (to As)", "isotope": "209Bi", "quadrupole_coupling_size_MHz": 267, "highest_NQR_line_MHz": 42.7}, "As": {"Vzz_1e21_V_per_m2": -7.14, "asymmetry": 0.57, "isotope": "75As", "quadrupole_coupling_size_MHz": 53.7, "highest_NQR_line_MHz": 28.2}, "Se1": {"Vzz_1e21_V_per_m2": -10.5, "asymmetry": 0.07}, "Se2": {"Vzz_1e21_V_per_m2": 6.76, "asymmetry": 0.93}}}, "structure": {"cell": {"a": 6.968, "b": 13.871, "c": 7.427, "beta": 113.91}, "sites": [["Bi", "4c", 0.25, 0.25, 0], ["Bi", "8f", 0.2392, 0.0779, 0.4997], ["As", "4e", 0, 0.9184, 0.25], ["Se", "4e", 0, 0.2452, 0.25], ["Se", "4e", 0, 0.584, 0.25]], "relaxed_in": "r²SCAN+rVV10", "starting_structure": "a calculated one from the Alexandria database"}, "ground_state": {"method": "r²SCAN+rVV10", "program": "dft", "energy_above_hull_meV_per_atom": 125, "magnetic_order": "none"}, "notes_on_the_results": {"notes": ["At Bi1, a coarser mesh of k-points changes the gradient by 7%.", "At Bi2, a coarser mesh of k-points changes the gradient by 5%.", "By Löwdin's projections, Bi1's p orbital along the axis of Vzz holds 0.96 electrons, and the two across it 0.84 each on average; Bi2's p orbital along the axis of Vzz holds 0.82 electrons, and the two across it 0.91 each on average. These counts move charge from anions to cations, so they compare only between sites with like neighbours, and to about 0.03 electron. In our tests an imbalance of under 0.2 electron followed the gradient poorly.", "At As, Se1 and Se2, a coarser mesh of k-points may change the gradient by up to a quarter, or by 0.04 × 10²¹ V/m² where it is small.", "Where the asymmetry is near 1, Vzz's sign and axis say little.", "The remaining notes are on the crystal's structure and ground state.", "Started from a learned potential's guess instead, DFT relaxes the crystal into another form, with space group C2/c and 27.38 Å³ per atom, which is 6 meV per atom lower, and which the energy above the hull doesn't count."]}, "run_times": {"this_property": ["r²SCAN+rVV10 single point with electric field gradients, 2 runs (12 atoms, 800 eV cutoff): 57 s (7×7×7 k-mesh) and 81 s (600 k-points) on 16 vCPUs (AMD EPYC).", "r²SCAN+rVV10 single point (12 atoms, 7×7×7 k-mesh): 31 s on 16 vCPUs (AMD EPYC).", "Together these used 45 vCPU-minutes."]}}